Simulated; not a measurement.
{"formula": "C8H34Al2N6O16P4", "space_group": "P-1", "property": "effective masses", "method": {"name": "r²SCAN+rVV10 without spin–orbit coupling or phonons, as the bare bands' conductivity masses, averaged over each edge's carriers at 300 K", "program": "The DFT code and BoltzTraP2 26.3.1", "known_error": "We have no test on bands as narrow as its holes', whose masses depend strongly on the functional, and whose real carriers often hop as small polarons, while in our tests the electrons' masses of 12 semiconductors were 8% off HSE06's."}, "notes": ["A carrier's mass is the harmonic mean over directions.", "The distance to the next band is the least at one k-point, among the states within 0.1 eV of the edge.", "A density-of-states mass gives the effective density of states at 300 K, and can lie under the conductivity mass where a band isn't parabolic.", "Values are capped at 50 mₑ. A heavier mass is only rough, and the interpolation's noise can make it far too light.", "Coordinates of k are in the reciprocal axes of the conventional cell.", "The remaining notes are on the crystal's structure and ground state.", "The gap in r²SCAN+rVV10 is typically 20 to 30% too narrow, by our tests."], "structure": {"cell": {"a": 8.529, "b": 8.926, "c": 9.163, "alpha": 97.94, "beta": 116.45, "gamma": 99.35}, "sites": [["N", "2i", 0.0535, 0.2362, 0.0335], ["N", "2i", 0.2035, 0.083, 0.478], ["N", "2i", 0.2311, 0.643, 0.4546], ["H", "2i", -0.0018, 0.4492, 0.0959], ["H", "2i", 0.017, 0.1154, 0.6504], ["H", "2i", 0.0336, 0.3364, 0.244], ["H", "2i", 0.0796, 0.8255, 0.0317], ["H", "2i", 0.075, 0.934, 0.6565], ["H", "2i", 0.0906, 0.2716, 0.9468], ["H", "2i", 0.0981, 0.6463, 0.3782], ["H", "2i", 0.128, 0.1593, 0.0909], ["H", "2i", 0.2282, 0.0672, 0.3752], ["H", "2i", 0.2213, 0.2025, 0.5222], ["H", "2i", 0.2255, 0.546, 0.5072], ["H", "2i", 0.2945, 0.0374, 0.5699], ["H", "2i", 0.2722, 0.7021, 0.2586], ["H", "2i", 0.299, 0.7446, 0.5505], ["H", "2i", 0.3364, 0.4657, 0.1678], ["H", "2i", 0.357, 0.3951, 0.3435], ["H", "2i", 0.4653, 0.6772, 0.4262], ["Al", "2i", 0.4703, 0.7448, 0.001], ["C", "2i", 0.0136, 0.0024, 0.4239], ["C", "2i", 0.0823, 0.3751, 0.1602], ["C", "2i", 0.2821, 0.461, 0.2555], ["C", "2i", 0.3199, 0.6289, 0.3474], ["P", "2i", 0.2541, 0.4193, 0.7553], ["P", "2i", 0.3911, 0.0253, 0.1598], ["O", "2i", 0.1058, 0.36, 0.7978], ["O", "2i", 0.1908, 0.381, 0.5676], ["O", "2i", 0.2364, 0.0354, 0.1986], ["O", "2i", 0.3253, 0.5999, 0.8201], ["O", "2i", 0.3459, 0.8517, 0.0625], ["O", "2i", 0.3777, 0.1288, 0.0329], ["O", "2i", 0.4152, 0.3447, 0.8404], ["O", "2i", 0.4219, 0.9279, 0.6894]], "relaxed_in": "r²SCAN+rVV10", "starting_structure": "a measured one from the Crystallography Open Database"}, "values": {"electron_mass_mₑ": 1.3, "electron_masses_by_direction_mₑ": {"at 21° from c": 0.97, "at 18° from b": 1.1, "at 19° from the normal to the bc plane": 2.5}, "electron_density_of_states_mass_mₑ": 1.4, "effective_density_of_conduction_states_at_300_K_per_cm3": 4.1e+19, "conduction_bottom_at": "Γ", "distance_to_the_next_conduction_band_eV": 0.8, "hole_mass_mₑ": 18, "hole_masses_by_direction_mₑ": {"at 17° from b": 10, "at 24° from c": 17, "at 5° from the normal to the bc plane": "over 50"}, "hole_density_of_states_mass_mₑ": 9.8, "effective_density_of_valence_states_at_300_K_per_cm3": 7.7e+20, "valence_top_at": "zone-boundary point k = (0, 0.5, 0)", "distance_to_the_next_valence_band_eV": 0.04}, "ground_state": {"method": "r²SCAN+rVV10", "program": "dft", "energy_above_hull_meV_per_atom": 52, "magnetic_order": "none"}, "notes_on_the_results": {"notes": ["Holes, whose edge lies at the zone-boundary point k = (0, 0.5, 0): 10.5 mₑ at 17° from b, 17.4 at 24° from c and 84 at 5° from the normal to the bc plane, with a harmonic mean of 18.3. Their density-of-states mass, with all bands and valleys, is 9.82 mₑ. At the edge's own wavevector, the next band lies 0.16 eV lower. Among the states within 0.1 eV of the edge, that vertical distance falls to about 0.04 eV."]}, "run_times": {"this_property": ["r²SCAN+rVV10 single point with band energies, 5 runs (70 atoms, 3×3×3 k-mesh): from 42 s (bands at 50 k-points) to 67 s (bands at 300 k-points) on 16 vCPUs (AMD EPYC), summing to 4.8 min.", "BoltzTraP2, band interpolation and Boltzmann transport (70 atoms, 10 bands, 558 irreducible k-points): 6 s on 4 vCPUs (Intel Xeon).", "Together these used 77 vCPU-minutes."]}}